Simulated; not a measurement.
{"material": "amorphous Ti₀.₇Al₀.₃O₁.₈₅ on Si", "family": "amorphous insulators on silicon, germanium and other cubic channels", "design": {"channel": "Si", "host": "Ti", "guest": "Al", "share": 0.3, "nitrogen": 0}, "what": "one periodic stack of amorphous Ti₀.₇Al₀.₃O₁.₈₅ and Si(001), with two interfaces", "formula": "Al12Ti28O90Si88", "method": "A stack is periodic, with two abrupt interfaces on Si(001), and has no native oxide, interlayer, hydrogen or fixed charge. The insulator has just enough extra anions to take the electrons of the faces' cut bonds. The insulator was melted and quenched between the faces by the learned potential PET-MAD, with every mass set to 25 u, under restraints that keep the channel whole, its back bonds free of anions, the anions apart and the film unpolarised. Then r²SCAN relaxed it for up to about eight steps at one k-point, with the channel's inner planes held, and lined up the two sides by the potentials at their atoms. The insulator's edges are medians over 6 cells of the glass alone, which PET-MAD quenched and r²SCAN relaxed. They are from PBE0 with 1/ε∞ of exact exchange, in one snapshot of PET-MAD's zero-point and 300 K vibrations. The channel's edges are HSE06's at r²SCAN's lattice, with the valence edge raised as spin–orbit coupling raises r²SCAN's. The code is our DFT code, but for the channel's lattice and spin–orbit shift and the glass's ε∞, which are VASP's.", "check_against_measurements": {"summary": "This method failed its check, against internal photoemission from one group on 12 channels and photoemission from seven groups on silicon. Between channels, a change in the insulator's conduction edge over the channel's valence edge was 0.68 eV off (root mean square), where 0.5 was allowed and predicting no change gives 0.70. A change of insulator was 0.69 eV off for electrons, against 0.64, and 0.87 for holes, against 0.92. Without silica, both were about twice as far off as predicting no change. Against internal photoemission, the conduction edges of insulators other than silica lay 0.5 eV too low on silicon, on average, and 0.5 eV too high on germanium. Barriers for holes were 0.7 eV too high on average, and Al₂O₃'s and HfO₂'s on silicon 0.9 to 2.3 eV too high. Nine of the alloy channels weren't compared, SiGe among them. The channel's gap, which the barrier for electrons subtracts, is unchecked, as are the density, the permittivity and the bonds.", "properties": {}}, "caveats": ["The potential feels no long-range field, and it sets where the ions near the interface end up, and so the interface's dipole. Melting eight pairs again in r²SCAN moved their mean barriers by up to 0.7 eV, and the standard errors leave that out.", "A stack has a gap if r²SCAN gives it over 0.3 eV at its one k-point. The others are averaged in, and the mean is unsound if they are the majority.", "By our own rule, a cell is partly crystallised if its cations' strongest Bragg peak is over half a perfect crystal's. Glassy ones have 0.15 to 0.4 of it, and some lie between.", "The hybrid's gaps of these glasses can miss those of real films by about 2 eV either way. Silica's is 9.9 eV against a measured 8.9 (Afanas'ev and Stesmans, 2000)."], "against_photoemission": "This very pair wasn't compared. In the check's TiO₂ on Si, the barrier for holes is 1.13 eV above one group's measured value. This design may miss by another amount.", "this_stack": {"electron_barrier_ev": null, "hole_barrier_ev": null, "r2scan_gap_at_one_k_point_ev": 0.104}, "mean_of_all_stacks": {"electron_barrier_ev": null, "hole_barrier_ev": null, "percent_with_a_gap": 20.0}, "partly_crystallised": false, "strongest_bragg_peak_of_the_cations": 0.247, "mean_atom_of_the_channel_faces": {"bonds_to_insulator_anions": 2.0, "bonds_to_insulator_cations": 0.0, "bonds_along_the_face": 0.0, "share_with_under_four_bonds": 0.0}, "largest_force_left_ev_angstrom": 0.08, "quench_ps": 13.8, "structure_from_learned_potential": {"lattice_angstrom": [[10.88, 0.0, 0.0], [0.0, 10.88, 0.0], [0.0, 0.0, 31.607]], "sites_fractional": [["Si", 0.9841, 0.9679, 0.4295], ["Si", 0.266, 0.267, 0.425], ["Si", 0.9731, 0.4677, 0.432], ["Si", 0.2741, 0.7659, 0.4309], ["Si", 0.4726, 0.9784, 0.4342], ["Si", 0.7602, 0.2692, 0.4351], ["Si", 0.4847, 0.4712, 0.4293], ["Si", 0.7619, 0.7701, 0.4288], ["Si", 0.1182, 0.3739, 0.3862], ["Si", 0.3731, 0.1172, 0.3871], ["Si", 0.1283, 0.8673, 0.3869], ["Si", 0.3799, 0.6228, 0.3886], ["Si", 0.6289, 0.3702, 0.3867], ["Si", 0.8731, 0.1241, 0.3923], ["Si", 0.6186, 0.8787, 0.3884], ["Si", 0.8707, 0.619, 0.3899], ["Si", 0.9958, 0.2444, 0.3451], ["Si", 0.2472, 0.9975, 0.3439], ["Si", 0.998, 0.7435, 0.3453], ["Si", 0.2483, 0.5018, 0.345], ["Si", 0.4997, 0.2456, 0.3447], ["Si", 0.7485, 0.0024, 0.346], ["Si", 0.5007, 0.7492, 0.3447], ["Si", 0.7487, 0.4993, 0.3444], ["Si", 0.125, 0.125, 0.3012], ["Si", 0.375, 0.375, 0.3012], ["Si", 0.125, 0.625, 0.3012], ["Si", 0.375, 0.875, 0.3012], ["Si", 0.625, 0.125, 0.3012], ["Si", 0.875, 0.375, 0.3012], ["Si", 0.625, 0.625, 0.3012], ["Si", 0.875, 0.875, 0.3012], ["Si", 0.0, 0.0, 0.2582], ["Si", 0.25, 0.25, 0.2582], ["Si", 0.0, 0.5, 0.2582], ["Si", 0.25, 0.75, 0.2582], ["Si", 0.5, 0.0, 0.2582], ["Si", 0.75, 0.25, 0.2582], ["Si", 0.5, 0.5, 0.2582], ["Si", 0.75, 0.75, 0.2582], ["Si", 0.125, 0.375, 0.2151], ["Si", 0.375, 0.125, 0.2151], ["Si", 0.125, 0.875, 0.2151], ["Si", 0.375, 0.625, 0.2151], ["Si", 0.625, 0.375, 0.2151], ["Si", 0.875, 0.125, 0.2151], ["Si", 0.625, 0.875, 0.2151], ["Si", 0.875, 0.625, 0.2151], ["Si", 0.0, 0.25, 0.1721], ["Si", 0.25, 0.0, 0.1721], ["Si", 0.0, 0.75, 0.1721], ["Si", 0.25, 0.5, 0.1721], ["Si", 0.5, 0.25, 0.1721], ["Si", 0.75, 0.0, 0.1721], ["Si", 0.5, 0.75, 0.1721], ["Si", 0.75, 0.5, 0.1721], ["Si", 0.125, 0.125, 0.1291], ["Si", 0.375, 0.375, 0.1291], ["Si", 0.125, 0.625, 0.1291], ["Si", 0.375, 0.875, 0.1291], ["Si", 0.625, 0.125, 0.1291], ["Si", 0.875, 0.375, 0.1291], ["Si", 0.625, 0.625, 0.1291], ["Si", 0.875, 0.875, 0.1291], ["Si", 0.0015, 0.0007, 0.086], ["Si", 0.2481, 0.2534, 0.0875], ["Si", 0.998, 0.5027, 0.0855], ["Si", 0.2496, 0.751, 0.084], ["Si", 0.499, 0.0018, 0.086], ["Si", 0.7482, 0.2523, 0.0842], ["Si", 0.5004, 0.5, 0.0853], ["Si", 0.7477, 0.7528, 0.088], ["Si", 0.1261, 0.378, 0.0442], ["Si", 0.3747, 0.1312, 0.045], ["Si", 0.125, 0.8784, 0.0406], ["Si", 0.3783, 0.6266, 0.0414], ["Si", 0.6252, 0.3793, 0.0396], ["Si", 0.8809, 0.13, 0.0431], ["Si", 0.6277, 0.879, 0.0445], ["Si", 0.8704, 0.6315, 0.0448], ["Si", 0.0222, 0.2392, 0.9996], ["Si", 0.2309, 0.0329, 0.0015], ["Si", 0.9714, 0.774, 0.0009], ["Si", 0.2694, 0.4793, 0.0008], ["Si", 0.474, 0.2719, 0.9993], ["Si", 0.7726, 0.9852, 0.003], ["Si", 0.5248, 0.7389, 0.0006], ["Si", 0.7304, 0.5322, 0.9994], ["O", 0.9207, 0.7402, 0.5274], ["O", 0.5321, 0.4504, 0.6634], ["Al", 0.0718, 0.3921, 0.7636], ["Ti", 0.2, 0.1498, 0.708], ["Ti", 0.1747, 0.5663, 0.5041], ["O", 0.3522, 0.9679, 0.6084], ["Ti", 0.6632, 0.03, 0.818], ["O", 0.1558, 0.8676, 0.6364], ["O", 0.624, 0.6338, 0.987], ["O", 0.5016, 0.2106, 0.9513], ["O", 0.2462, 0.7755, 0.921], ["O", 0.4505, 0.731, 0.6135], ["Al", 0.4518, 0.4332, 0.5194], ["Ti", 0.9172, 0.1248, 0.7678], ["O", 0.3851, 0.0349, 0.8847], ["O", 0.299, 0.9042, 0.7665], ["O", 0.664, 0.3307, 0.5986], ["O", 0.2128, 0.2219, 0.4709], ["Ti", 0.183, 0.9882, 0.5865], ["O", 0.9722, 0.3018, 0.958], ["Ti", 0.372, 0.881, 0.9216], ["O", 0.0272, 0.5334, 0.7971], ["O", 0.2699, 0.656, 0.8077], ["O", 0.8669, 0.1715, 0.708], ["Ti", 0.2453, 0.7414, 0.8536], ["O", 0.7546, 0.2734, 0.9146], ["Ti", 0.3354, 0.811, 0.642], ["O", 0.7074, 0.7409, 0.4752], ["O", 0.6436, 0.1099, 0.5568], ["O", 0.1595, 0.8672, 0.5494], ["Ti", 0.8908, 0.8155, 0.8035], ["O", 0.4534, 0.2158, 0.6181], ["Al", 0.1411, 0.6518, 0.932], ["Ti", 0.4336, 0.9454, 0.7401], ["O", 0.2473, 0.1027, 0.55], ["O", 0.8719, 0.2377, 0.5507], ["O", 0.6011, 0.0806, 0.6567], ["O", 0.9359, 0.7398, 0.6107], ["Ti", 0.4411, 0.3922, 0.6213], ["O", 0.1671, 0.3266, 0.5627], ["O", 0.4789, 0.8111, 0.9579], ["Ti", 0.6223, 0.7335, 0.6115], ["O", 0.412, 0.9109, 0.6808], ["O", 0.4, 0.2733, 0.8661], ["O", 0.5174, 0.0375, 0.4779], ["O", 0.0184, 0.7099, 0.9587], ["Al", 0.8722, 0.3838, 0.9248], ["Ti", 0.0068, 0.9071, 0.5259], ["O", 0.3711, 0.8718, 0.4459], ["O", 0.2638, 0.1095, 0.8117], ["O", 0.7952, 0.4861, 0.958], ["O", 0.0423, 0.5112, 0.4755], ["O", 0.2048, 0.3624, 0.7977], ["O", 0.3058, 0.0079, 0.9572], ["O", 0.0028, 0.0187, 0.5725], ["O", 0.8684, 0.3694, 0.4473], ["O", 0.9923, 0.2535, 0.7852], ["Al", 0.9395, 0.3165, 0.6885], ["O", 0.4989, 0.0058, 0.7947], ["O", 0.1268, 0.6256, 0.8772], ["O", 0.2807, 0.6812, 0.6749], ["O", 0.3647, 0.3686, 0.9852], ["Ti", 0.9641, 0.629, 0.5709], ["O", 0.8769, 0.8653, 0.4379], ["O", 0.8984, 0.9496, 0.6624], ["O", 0.2735, 0.4158, 0.6388], ["O", 0.0454, 0.9839, 0.4769], ["Ti", 0.2488, 0.2591, 0.8369], ["Ti", 0.209, 0.5355, 0.6773], ["O", 0.0755, 0.5383, 0.6451], ["O", 0.7109, 0.0481, 0.9617], ["O", 0.1272, 0.1347, 0.9884], ["Ti", 0.8309, 0.0891, 0.5629], ["O", 0.6737, 0.8043, 0.5645], ["O", 0.0024, 0.2938, 0.6343], ["O", 0.0659, 0.7745, 0.772], ["O", 0.7287, 0.9589, 0.7251], ["O", 0.8066, 0.3832, 0.6607], ["O", 0.2917, 0.4521, 0.5079], ["O", 0.2136, 0.5363, 0.9586], ["O", 0.6989, 0.5896, 0.6147], ["O", 0.3769, 0.3655, 0.433], ["O", 0.5285, 0.4993, 0.4774], ["O", 0.9722, 0.7052, 0.6958], ["O", 0.7943, 0.1411, 0.6191], ["Ti", 0.3486, 0.1861, 0.9108], ["O", 0.1683, 0.5252, 0.7339], ["Al", 0.1434, 0.6322, 0.7752], ["O", 0.7307, 0.598, 0.7014], ["O", 0.8702, 0.8795, 0.988], ["Al", 0.9894, 0.5673, 0.8512], ["Al", 0.6182, 0.1727, 0.6088], ["O", 0.9729, 0.9769, 0.7965], ["Ti", 0.77, 0.0496, 0.6786], ["O", 0.2277, 0.1185, 0.6522], ["Al", 0.7647, 0.8075, 0.5204], ["Ti", 0.6833, 0.7918, 0.718], ["Ti", 0.3526, 0.9755, 0.8289], ["Al", 0.1274, 0.9257, 0.779], ["O", 0.6877, 0.2262, 0.4766], ["O", 0.9345, 0.4376, 0.7286], ["O", 0.106, 0.2917, 0.7125], ["O", 0.3986, 0.8222, 0.8626], ["Ti", 0.3996, 0.0763, 0.6521], ["O", 0.7453, 0.8908, 0.8204], ["O", 0.637, 0.0774, 0.872], ["O", 0.1105, 0.0375, 0.7356], ["O", 0.9173, 0.7131, 0.8443], ["O", 0.9344, 0.4547, 0.8822], ["O", 0.4474, 0.2655, 0.5195], ["Ti", 0.6544, 0.1549, 0.922], ["Al", 0.5739, 0.158, 0.5079], ["Ti", 0.9991, 0.8215, 0.6549], ["O", 0.8093, 0.7251, 0.7604], ["O", 0.8316, 0.9572, 0.5222], ["Ti", 0.2671, 0.2458, 0.5245], ["O", 0.221, 0.6999, 0.4737], ["O", 0.1974, 0.2177, 0.8935], ["Ti", 0.8287, 0.3275, 0.6017], ["O", 0.3728, 0.1113, 0.7151], ["O", 0.5367, 0.8066, 0.7413], ["O", 0.1235, 0.5952, 0.5599], ["O", 0.4613, 0.4705, 0.5727], ["O", 0.9283, 0.4639, 0.5818], ["Al", 0.6873, 0.4941, 0.6591], ["O", 0.6683, 0.8116, 0.6615], ["Ti", 0.88, 0.6004, 0.7263], ["O", 0.7663, 0.1366, 0.7932], ["O", 0.1904, 0.8922, 0.8342], ["Ti", 0.0962, 0.4043, 0.6063]]}, "structure_after_r2scan": {"lattice_angstrom": [[10.88, 0.0, 0.0], [0.0, 10.88, 0.0], [0.0, 0.0, 31.607]], "sites_fractional": [["Si", 0.9849, 0.9681, 0.4273], ["Si", 0.2685, 0.2671, 0.4249], ["Si", 0.9751, 0.4672, 0.4314], ["Si", 0.2782, 0.765, 0.4293], ["Si", 0.4758, 0.9773, 0.4332], ["Si", 0.7632, 0.2685, 0.4344], ["Si", 0.4875, 0.4703, 0.4294], ["Si", 0.7638, 0.7706, 0.4276], ["Si", 0.1203, 0.3738, 0.3863], ["Si", 0.3747, 0.117, 0.3873], ["Si", 0.1303, 0.8662, 0.3863], ["Si", 0.3835, 0.6215, 0.3883], ["Si", 0.6305, 0.3697, 0.3868], ["Si", 0.8744, 0.1247, 0.3916], ["Si", 0.621, 0.8791, 0.3877], ["Si", 0.8725, 0.6186, 0.39], ["Si", 0.9968, 0.2455, 0.3447], ["Si", 0.2485, 0.998, 0.3436], ["Si", 0.9982, 0.7435, 0.345], ["Si", 0.2497, 0.5021, 0.3449], ["Si", 0.5001, 0.2462, 0.3446], ["Si", 0.7497, 0.0029, 0.3454], ["Si", 0.5017, 0.7499, 0.3442], ["Si", 0.7497, 0.4993, 0.3442], ["Si", 0.125, 0.125, 0.3012], ["Si", 0.375, 0.375, 0.3012], ["Si", 0.125, 0.625, 0.3012], ["Si", 0.375, 0.875, 0.3012], ["Si", 0.625, 0.125, 0.3012], ["Si", 0.875, 0.375, 0.3012], ["Si", 0.625, 0.625, 0.3012], ["Si", 0.875, 0.875, 0.3012], ["Si", 0.0, 0.0, 0.2582], ["Si", 0.25, 0.25, 0.2582], ["Si", 0.0, 0.5, 0.2582], ["Si", 0.25, 0.75, 0.2582], ["Si", 0.5, 0.0, 0.2582], ["Si", 0.75, 0.25, 0.2582], ["Si", 0.5, 0.5, 0.2582], ["Si", 0.75, 0.75, 0.2582], ["Si", 0.125, 0.375, 0.2151], ["Si", 0.375, 0.125, 0.2151], ["Si", 0.125, 0.875, 0.2151], ["Si", 0.375, 0.625, 0.2151], ["Si", 0.625, 0.375, 0.2151], ["Si", 0.875, 0.125, 0.2151], ["Si", 0.625, 0.875, 0.2151], ["Si", 0.875, 0.625, 0.2151], ["Si", 0.0, 0.25, 0.1721], ["Si", 0.25, 0.0, 0.1721], ["Si", 0.0, 0.75, 0.1721], ["Si", 0.25, 0.5, 0.1721], ["Si", 0.5, 0.25, 0.1721], ["Si", 0.75, 0.0, 0.1721], ["Si", 0.5, 0.75, 0.1721], ["Si", 0.75, 0.5, 0.1721], ["Si", 0.125, 0.125, 0.1291], ["Si", 0.375, 0.375, 0.1291], ["Si", 0.125, 0.625, 0.1291], ["Si", 0.375, 0.875, 0.1291], ["Si", 0.625, 0.125, 0.1291], ["Si", 0.875, 0.375, 0.1291], ["Si", 0.625, 0.625, 0.1291], ["Si", 0.875, 0.875, 0.1291], ["Si", 0.001, 0.0011, 0.0859], ["Si", 0.2468, 0.2544, 0.0874], ["Si", 0.9972, 0.5034, 0.0856], ["Si", 0.2493, 0.7507, 0.084], ["Si", 0.4988, 0.0016, 0.0862], ["Si", 0.7476, 0.2525, 0.0841], ["Si", 0.4999, 0.4998, 0.0849], ["Si", 0.7472, 0.753, 0.0877], ["Si", 0.1234, 0.3786, 0.0435], ["Si", 0.3732, 0.1301, 0.0451], ["Si", 0.123, 0.8768, 0.0402], ["Si", 0.3762, 0.6252, 0.0407], ["Si", 0.6243, 0.3788, 0.0385], ["Si", 0.8798, 0.1301, 0.0428], ["Si", 0.6259, 0.8789, 0.044], ["Si", 0.8692, 0.631, 0.0444], ["Si", 0.0207, 0.2389, 0.9993], ["Si", 0.2276, 0.0334, 0.0023], ["Si", 0.9683, 0.7741, 0.0006], ["Si", 0.2669, 0.478, 0.0], ["Si", 0.4696, 0.2713, 0.9996], ["Si", 0.7724, 0.9844, 0.0033], ["Si", 0.5241, 0.7367, 0.0008], ["Si", 0.7295, 0.5332, 0.9988], ["O", 0.9226, 0.7403, 0.5237], ["O", 0.5357, 0.4367, 0.6651], ["Al", 0.0657, 0.3868, 0.7647], ["Ti", 0.1983, 0.1432, 0.7079], ["Ti", 0.1815, 0.5632, 0.5025], ["O", 0.3524, 0.9587, 0.6077], ["Ti", 0.6542, 0.0299, 0.8197], ["O", 0.1582, 0.8516, 0.6336], ["O", 0.6234, 0.6343, 0.9852], ["O", 0.4962, 0.2066, 0.9515], ["O", 0.2413, 0.774, 0.9204], ["O", 0.4552, 0.7255, 0.6132], ["Al", 0.4575, 0.4285, 0.5199], ["Ti", 0.9014, 0.1188, 0.7671], ["O", 0.3775, 0.0337, 0.8847], ["O", 0.2967, 0.8999, 0.7663], ["O", 0.6677, 0.3225, 0.5983], ["O", 0.2157, 0.2231, 0.4716], ["Ti", 0.1847, 0.9799, 0.5834], ["O", 0.9701, 0.2993, 0.9571], ["Ti", 0.3675, 0.8798, 0.9223], ["O", 0.0143, 0.5344, 0.7956], ["O", 0.2639, 0.654, 0.808], ["O", 0.8711, 0.1631, 0.7064], ["Ti", 0.2403, 0.7404, 0.8539], ["O", 0.7479, 0.2754, 0.9152], ["Ti", 0.3376, 0.8021, 0.6418], ["O", 0.7058, 0.7426, 0.4738], ["O", 0.6482, 0.1049, 0.5565], ["O", 0.1614, 0.864, 0.5451], ["Ti", 0.8838, 0.8161, 0.8041], ["O", 0.4598, 0.2041, 0.6195], ["Al", 0.1366, 0.6502, 0.9321], ["Ti", 0.4303, 0.9459, 0.7405], ["O", 0.251, 0.0996, 0.5502], ["O", 0.8762, 0.2368, 0.5498], ["O", 0.616, 0.0694, 0.6564], ["O", 0.939, 0.7268, 0.6078], ["Ti", 0.4454, 0.3815, 0.6225], ["O", 0.1707, 0.3257, 0.5634], ["O", 0.4744, 0.8084, 0.9576], ["Ti", 0.6269, 0.726, 0.6119], ["O", 0.4082, 0.9065, 0.6808], ["O", 0.3874, 0.2693, 0.8694], ["O", 0.5224, 0.0342, 0.4772], ["O", 0.0141, 0.7096, 0.9579], ["Al", 0.8691, 0.3829, 0.9252], ["Ti", 0.008, 0.9062, 0.5223], ["O", 0.3736, 0.8712, 0.445], ["O", 0.2559, 0.1093, 0.8121], ["O", 0.7964, 0.4897, 0.9572], ["O", 0.0454, 0.5099, 0.4756], ["O", 0.1881, 0.3618, 0.8025], ["O", 0.3009, 0.0078, 0.9567], ["O", 0.0078, 0.0155, 0.57], ["O", 0.8701, 0.3698, 0.4471], ["O", 0.9789, 0.2478, 0.7829], ["Al", 0.9412, 0.3095, 0.6885], ["O", 0.4924, 0.0073, 0.7955], ["O", 0.1196, 0.6253, 0.8768], ["O", 0.2891, 0.672, 0.6761], ["O", 0.36, 0.3657, 0.9836], ["Ti", 0.9664, 0.6236, 0.5655], ["O", 0.879, 0.8655, 0.438], ["O", 0.9057, 0.9393, 0.6562], ["O", 0.2798, 0.4041, 0.6413], ["O", 0.0467, 0.9887, 0.4749], ["Ti", 0.2386, 0.2545, 0.8401], ["Ti", 0.2178, 0.5261, 0.6794], ["O", 0.0882, 0.5357, 0.6459], ["O", 0.709, 0.0479, 0.9618], ["O", 0.1276, 0.1366, 0.987], ["Ti", 0.8369, 0.0871, 0.5618], ["O", 0.684, 0.7922, 0.5649], ["O", 0.0057, 0.2909, 0.6346], ["O", 0.0608, 0.7709, 0.7708], ["O", 0.7543, 0.9484, 0.7245], ["O", 0.8076, 0.3752, 0.6608], ["O", 0.2977, 0.4481, 0.509], ["O", 0.2112, 0.5339, 0.9573], ["O", 0.6966, 0.5802, 0.617], ["O", 0.3789, 0.3655, 0.4336], ["O", 0.5326, 0.4962, 0.4778], ["O", 0.965, 0.6962, 0.6947], ["O", 0.8029, 0.1383, 0.6179], ["Ti", 0.3361, 0.1797, 0.9141], ["O", 0.1667, 0.5196, 0.7353], ["Al", 0.1377, 0.629, 0.7756], ["O", 0.7312, 0.5897, 0.7041], ["O", 0.8693, 0.8805, 0.9865], ["Al", 0.9825, 0.5661, 0.8514], ["Al", 0.6245, 0.164, 0.609], ["O", 0.9683, 0.9754, 0.7946], ["Ti", 0.7792, 0.0382, 0.6761], ["O", 0.2258, 0.1102, 0.6515], ["Al", 0.766, 0.8063, 0.5188], ["Ti", 0.6895, 0.7888, 0.7185], ["Ti", 0.3455, 0.9739, 0.8294], ["Al", 0.1227, 0.9208, 0.778], ["O", 0.6921, 0.2247, 0.4765], ["O", 0.9347, 0.4316, 0.7277], ["O", 0.1072, 0.2863, 0.7133], ["O", 0.3924, 0.8226, 0.862], ["Ti", 0.3925, 0.0681, 0.6513], ["O", 0.7385, 0.8911, 0.8205], ["O", 0.6298, 0.0777, 0.8729], ["O", 0.1117, 0.0269, 0.7331], ["O", 0.9115, 0.7131, 0.8444], ["O", 0.9276, 0.4496, 0.8805], ["O", 0.4522, 0.2608, 0.5197], ["Ti", 0.65, 0.1558, 0.9237], ["Al", 0.5793, 0.1539, 0.5072], ["Ti", 0.0019, 0.8069, 0.6522], ["O", 0.8069, 0.7207, 0.762], ["O", 0.8318, 0.9564, 0.5212], ["Ti", 0.2719, 0.2444, 0.5245], ["O", 0.2265, 0.6964, 0.4725], ["O", 0.1852, 0.2068, 0.8947], ["Ti", 0.8319, 0.3237, 0.6014], ["O", 0.3705, 0.1079, 0.7146], ["O", 0.5433, 0.8149, 0.741], ["O", 0.1266, 0.5971, 0.5578], ["O", 0.4643, 0.4606, 0.5741], ["O", 0.9338, 0.4608, 0.5819], ["Al", 0.689, 0.4864, 0.6619], ["O", 0.6735, 0.8047, 0.6618], ["Ti", 0.8815, 0.5945, 0.729], ["O", 0.75, 0.1358, 0.791], ["O", 0.1833, 0.8902, 0.8333], ["Ti", 0.1001, 0.4013, 0.6071]]}, "definitions": "The barrier for holes is the channel's valence edge less the insulator's, and that for electrons is the insulator's conduction edge less the channel's. By our own rule, the glass's valence edge passes over one filled level for every 20 anions, which in oxides usually puts it 0.2 to 0.7 eV under the highest, and with nitrogen can put it further. Its conduction edge passes over up to as many empty levels that are spread over fewer than ten atoms.", "notes_on_the_results": {"why_null": "Most of this design's stacks have no gap, so charge can cross their interfaces and pin the line-up. The mean barriers are left null, as are those of each stack with no gap."}, "run_times": ["r²SCAN and HSE06 on the channel's crystal in our DFT code (8 atoms): 26 s on 16 vCPUs (Intel Xeon).", "melt, quench and vibrations of the glass with PET-MAD, 6 runs (114 atoms): 1,011 to 3,259 s each on 4 vCPUs (AMD EPYC, Intel Xeon).", "r²SCAN relaxation of the glass in our DFT code, 6 runs (114 atoms): 155 to 1,145 s each on 16 vCPUs (AMD EPYC, Intel Xeon).", "levels of the glass in our DFT code, once with HSE06 and twice with dielectric-dependent PBE0, 6 runs (114 atoms): 428 to 789 s each on 16 vCPUs (AMD EPYC, Intel Xeon).", "melt and quench of the insulator on the channel with PET-MAD, 10 runs (218 atoms): 627 to 1,210 s each on 16 vCPUs (AMD EPYC, Intel Xeon).", "r²SCAN relaxation of the stack in our DFT code, 10 runs (218 atoms): 109 to 394 s each on 16 vCPUs (AMD EPYC, Intel Xeon)."]}